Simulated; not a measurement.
{"formula": "Ni6PtSb", "space_group": "Fm-3m", "property": "orbital make-up of the electronic states", "method": {"name": "r²SCAN, with Löwdin's projections of the states", "program": "our DFT code", "known_error": "In our tests on 61 crystals, our DFT code and VASP agreed within 0.05 eV on a centre and 1 point on a share nine times in ten, but another choice of orbitals often changes a share by 10 to 60% of itself, and typically moves a centre by 0.1 eV, or by 0.3 for an early metal's d and 0.7 for a metal's p."}, "notes": ["Our DFT code projects the states on free atoms' orbitals, made orthogonal by Löwdin's method, and our own script averages over energy, so counts and shares are approximate.", "A shell's centre is the mean energy of the middle 80% of its filled states, over all its element's atoms, and its marks are the means around their 10% and 90% points. Its count includes its share of the bonds, so a formally empty shell has one too.", "Energies are from the Fermi level, and states are counted down to −12 eV, or −17 for Sb 5s and Sb 5p. A shell may have gaps between its marks, so its centre is a mean and needn't be a level. Weight in a distant band can pull a mark far out, and the centre too.", "Densities of states are of both spins, and are converged to about 5%, except beside narrow peaks and in dips. Those at the Fermi level are averaged over about 0.1 eV, so beside a steep edge they take in its tail.", "The rest of the states lies in shells that aren't named, such as most elements' outer s, or in no orbital, as between the atoms. Most metals' empty p shells aren't projected on, so their neighbours' counts and shares take in part of that weight.", "These states are calculated without spin–orbit coupling, which would split Pt 5d and Sb 5p.", "The remaining notes are on the crystal's structure and ground state.", "r²SCAN can give a metal moments that are too large, or that the real one lacks, and can choose the wrong order."], "structure": {"cell": {"a": 7.323}, "sites": [["Ni", "24d", 0, 0.25, 0.25], ["Pt", "4a", 0, 0, 0], ["Sb", "4b", 0.5, 0.5, 0.5]], "relaxed_in": "r²SCAN", "starting_structure": "a calculated one, made by putting other elements into a structure from the Materials Project or the Crystallography Open Database and relaxing it with the learned potential PET-OMat"}, "values": {"filled_shells": {"Ni 3d": {"electrons_per_atom": 8.8, "centre_eV": -2.17, "lower_mark_eV": -4.2, "upper_mark_eV": -0.8}, "Pt 5d": {"electrons_per_atom": 9.1, "centre_eV": -3.85, "lower_mark_eV": -5.6, "upper_mark_eV": -1.0}, "Sb 5s": {"electrons_per_atom": 1.6, "centre_eV": -11.11, "lower_mark_eV": -12.4, "upper_mark_eV": -3.9}, "Sb 5p": {"electrons_per_atom": 3.6, "centre_eV": -5.61, "lower_mark_eV": -7.7, "upper_mark_eV": -2.2}}, "states_at_the_fermi_level_per_eV_per_atom": 0.8, "mean_states_per_eV_per_atom_in_ranges_from_the_fermi_level": {"−1.5 to 0 eV": 1.58, "−0.3 to 0 eV": 0.76, "0 to 0.3 eV": 1.04, "0 to 1.5 eV": 0.57}, "shares_at_the_fermi_level_percent": {"Ni 3d": 77, "Pt 5d": 10, "Sb 5p": 3, "Sb 5s": 1, "the rest": 9}, "states_at_the_fermi_level_per_eV_per_atom_of_its_element": {"Ni 3d": 0.81, "Pt 5d": 0.62, "Sb 5s": 0.077, "Sb 5p": 0.22}}, "ground_state": {"method": "r²SCAN", "program": "our DFT code", "energy_above_hull_meV_per_atom": 44, "magnetic_order": "ferromagnetic"}, "notes_on_the_results": {"notes": ["Within 1.5 eV of the Fermi level the density of states, per eV and atom and averaged over about 0.1 eV, is highest (3.01) at −1.45 eV. Within 1.5 eV of the Fermi level it is lowest (0.31) at +1.10 eV."]}, "run_times": {"this_property": ["Our DFT code, r²SCAN single point with density of states (8 atoms, 9×9×9 k-mesh, 16×16×16 k-mesh for the density of states, spin-polarised): 20 s on 16 vCPUs (AMD EPYC)."]}}